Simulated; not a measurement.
{"title": "Selective deposition: a molecule's loss from a full layer of Si(nPr)Cl₃ [trichloro(propyl)silane] on amorphous Si₃N₄ with 4.3 NH₂ and 4.3 NH per nm², by H₂O [water]", "notation": "A star marks what is bound to the surface. Where an atom or a bond is called the face's, it may be the layer's.", "scope": "Only a few sorts of loss were searched, and “the by-product” is whatever leaves the layer. No other isomer of what leaves was searched.", "series": [{"series": "Selective deposition: a molecule's loss from a layer of Si(nPr)Cl₃ [trichloro(propyl)silane] on each surface, by H₂O [water]", "what_changes": "the surface"}, {"series": "Selective deposition: a molecule's loss from a layer of each inhibitor on amorphous Si₃N₄ with 4.3 NH₂ and 4.3 NH per nm², by H₂O [water]", "what_changes": "the inhibitor"}, {"series": "Selective deposition: a molecule's loss from a layer of Si(nPr)Cl₃ [trichloro(propyl)silane] on amorphous Si₃N₄ with 4.3 NH₂ and 4.3 NH per nm², by each co-reactant", "what_changes": "the co-reactant"}], "method": {"slab": "The slab was cut from a glass that learned NEP potentials quenched from the melt, and that r²SCAN+rVV10 relaxed to zero stress. Its lower part is held, and the cut bonds there are capped with H. The learned PET-MAD-S 1.6 annealed both the glass and the slab's top, and r²SCAN+rVV10 then chose among several forms. It carries a layer of SiC₃H₇Cl₂ from Si(nPr)Cl₃, held by Si–N bonds, in place of some of the face's H (Si(nPr)Cl₃ + H* → SiC₃H₇Cl₂* + HCl), with 3 in the cell, or 2.6 per nm². Learned potentials proposed that packing, and it's full by our own criterion. For each sort of loss up to three molecules were tried, from the half that the potential finds better held (or the nearest pairs, for a disulfide), and the easiest is given. A weaker one may go sooner, and the last ones later. For this record DFT relaxed all but the 39 held atoms of the slab's 141 (Si₃₄C₉H₄₆N₄₆Cl₆), in a periodic cell of 10.73 by 10.87 Å at 87° (1.16 nm²) that is 30 Å high.", "dft": "Plane-wave PAW DFT, with a cutoff of 540 eV (around which the plane waves fade out), the Γ point alone, Gaussian smearing of 0.01 eV and a dipole correction. Each gas is one molecule in a box, at the same cutoff. Structures were converged on r²SCAN+rVV10's own forces, to 0.03 eV/Å unless a doubt says otherwise, by our optimiser, in which a learned potential only chooses the next point. Each energy is then a single point with a search for lower electronic states, magnetic ones included. The values in HSE06-D3(BJ), optB88-vdW, rev-vdW-DF2 and ωB97M-V are such single points on r²SCAN+rVV10's structures, and not those methods' own minima or saddles.", "search_for_poses": "The bound state is the lowest unreacted one that the searches for reactions met, so only places near the reacting sites were tried.", "search_for_reactions": "The sorts of reaction were chosen by rule, from the molecule's groups and the face's sites. Each was searched with the potential PET-MAD (PET-MAD-S 1.6, learned from r²SCAN without spin), with D3(BJ) added, from many docked starts at a few sites of each kind, by climbing from half-made bonds and by driving them. DFT followed the likeliest paths of the likeliest sorts, going by their tops and by how firmly their products are held. A product is its own path's, and a lower one may lie at another site. A saddle has a negative curvature in DFT, and was followed down on both sides. No barrier was searched for between the gas, the bound state and a path's own start. A lower path, or another reaction altogether, may exist.", "warnings": "The optimiser's points go through the program's interface for dynamics, which can warn of a trajectory's energy whenever the search jumps to an unrelated structure. A real change of electronic state at a given structure shows against its single point, and is then listed as a doubt.", "states": "All of these are r²SCAN+rVV10's, unless a key names another method. An atom's number is its place in the cell, and a bonded neighbour is any atom within about 1.3 times the sum of the covalent radii, which at a saddle can be a mere contact. Energies count from the surface before the step, with any arriving gas far away. An imaginary wavenumber is from DFT's curvature along a direction that the optimiser's model gave, so its size is a lower limit. A slab's gap and edges are those of the whole thin slab at its k-points, surface states and underside included, so they aren't the material's own. Where a molecule has no bound empty level, its LUMO is a state of its box. The dipole is the whole cell's, and is positive where its positive end is on top. Lists of vibrations hold the other atoms still, and so can give a smaller imaginary one. Positions are those of the molecule and the atoms that hold it, with the vacuum along +z."}, "known_errors": ["This method's transition states missed our check against measurements: r²SCAN+rVV10 put 18 of 19, mostly of small molecules on silicon and metals, lower against the gas than experiments do, and was off by 0.38 eV on average (76% of their mean size, or 3.7 decades in a rate at 250 °C), and rev-vdW-DF2 by 0.30 eV (59%). A second check judged r²SCAN+rVV10's mean errors by pass marks that we fixed beforehand. Its measurements are mostly of small molecules, and its desorptions mostly of weakly bound ones, near 200 K. The 55 free-energy barriers to desorption from metals were 22% off, mostly too high, which passes, but is no better than guessing one value for all (rev-vdW-DF2 was 30% off, mostly too low, and misses). Without Au and Ag r²SCAN+rVV10's error is 32%, which would miss. The 31 on bare oxides and graphite were 18% off, which passes (rev-vdW-DF2 was 29% off, and misses). The 20 prefactors of desorption were 1.5 decades off, mostly too high, which only just passes, but is no better than guessing one value for all. The 16 free-energy barriers to a first reaction on metals were 26% off, mostly too low, which misses (rev-vdW-DF2 was 26% off, mostly too low, and misses). The 14 free-energy barriers to a layer's decomposition on metals were 51% off, mostly too high, which misses, and is no better than guessing one value for all (rev-vdW-DF2 was 50% off, and misses). The worst was four times too high, in a perfect layer that left its fragments no free site, and 3 more layers gave no value. The 10 chances that a precursor reacts at a collision were 4.2 decades off, too high in 8, which misses, and is no better than guessing one value for all (rev-vdW-DF2 was 4.0 decades off, too high in 8, and misses). About half of those references are our estimates from the dose that saturates a face, whereas the calculation is for its best site. The 12 chances that H₂ or CH₄ reacts at a collision with a metal were 1.6 decades off, too high in 12, which passes (rev-vdW-DF2 was 1.0 decades off, too high in 10, and passes). The 43 full layers' densities were 27% off, which misses. On metals the outcome was right for 42 of 43 molecules that react on heating, and 18 of 27 that leave whole, which misses. Another 5 of its slowest cases hadn't ended. No rate was checked for a precursor of Mo, Ru or Hf, on a native oxide, or for any precursor on a layer.", "Outside the rates, energies are electronic ones, extrapolated to no smearing, with no zero-point, thermal or entropy terms and no spin–orbit coupling. They hold for this slab and coverage, and the slab's size wasn't varied for this case.", "The layer is one small, perfect patch, and its neighbours' rearranging adds noise to every energy. A molecule beside a gap, a step or an earlier loss may go much sooner. One that has made further bonds to the face or to its neighbours, which this layer leaves out, may go much later.", "These are calculated steps on ideal slabs, and no forecast of whether or where a film grows, even where the methods agree. A rule that we built on such steps called 22 of 50 published cases of selective deposition rightly (44%), where always saying “no selectivity” gets 25.", "The Si₃N₄ slab isn't in its lowest form. The values here count from the slab as it was prepared, unless they say otherwise."], "doubts": ["This is one patch of 1.2 nm² of one glass, whose sites differ from each other and from other patches'. Its top has tetrahedra that share an edge, which may be unusually reactive.", "Some of these results are doubtful; see the notes after them."], "binding": {"value": {"quantity": "adsorption energy, which is negative where it binds. With its sign turned it's the barrier to desorption, if none lies in the way of adsorption", "eV": {"r²SCAN+rVV10": -0.38, "HSE06-D3(BJ)": -0.31, "optB88-vdW": -0.36, "rev-vdW-DF2": -0.3, "ωB97M-V": -0.36}, "agreement": "The slab's 5 methods with dispersion agree on the sign, and span 0.08 eV, or 21% of r²SCAN+rVV10's value."}, "held_by": "1 hydrogen bond between its H and the face's Cl and 1 hydrogen bond between its H and the face's N", "shortest_distances_Å": {"its H to the face's Cl": 2.5, "its H to the face's N": 2.37}, "states": {"the surface alone": {"bonded_neighbours_Å": {"Cl115": "Si103 2.07", "Cl140": "Si129 2.05"}, "bader_charges_e": {"Cl115": -0.8, "Cl140": -0.79}, "gap_eV": {"r²SCAN+rVV10": 3.98, "HSE06-D3(BJ)": 4.85}, "band_edges_from_the_vacuum_eV": {"r²SCAN+rVV10": {"highest_filled": -5.07, "lowest_empty": -1.09}, "HSE06-D3(BJ)": {"highest_filled": -5.71, "lowest_empty": -0.86}}, "dipole_e_Å": 0.11}, "the free molecule": {"bonded_neighbours_Å": {"O142": "H143 0.96, H144 0.96", "H143": "O142 0.96", "H144": "O142 0.96"}, "bader_charges_e": {"O142": -1.13, "H143": 0.57, "H144": 0.57}, "homo_lumo_gap_eV": {"r²SCAN+rVV10": 7.22, "HSE06-D3(BJ)": 7.97}}, "the bound molecule": {"bonded_neighbours_Å": {"Cl115": "Si103 2.09", "Cl140": "Si129 2.05", "O142": "H144 0.96, H143 0.97", "H143": "O142 0.97", "H144": "O142 0.96"}, "bader_charges_e": {"Cl115": -0.79, "Cl140": -0.79, "O142": -1.18, "H143": 0.58, "H144": 0.57, "sum over the atoms from the gas": -0.02}, "gap_eV": {"r²SCAN+rVV10": 3.99, "HSE06-D3(BJ)": 4.9}, "dipole_e_Å": -0.04}}, "vibrations": {"method": "r²SCAN+rVV10, harmonic, with imaginary wavenumbers written as negative", "moving_atoms": "H2O", "zero_point_energy_less_the_reactants_eV": 0.07, "wavenumbers_per_cm": [3814, 3703, 1644, 454, 349, 298, 136, 93, 77]}, "positions_Å": "Si103 0.56 8.91 15.46; Cl115 -0.39 7.18 16.14; Si129 6.35 6.93 15.32; Cl140 4.69 6.14 14.41; O142 2.59 5.83 16.92; H143 2.65 5.65 15.97; H144 1.67 6.09 17.04"}, "reactions": [{"sort": "the group's removal with the co-reactant", "equation": "C₃H₇Cl₂Si* + H₂O → C₃H₈Cl₂OSi + H*", "reacting_bonds": {"where_the_path's_search_began": "with its hydrogen going to an NH bonded to two Si, for the first molecule that was tried", "bonds_to_form": ["Si116–O142", "H143–N93"], "bonds_to_break": ["O142–H143", "Si116–N93"]}, "outcome": "Two saddles were found on the path.", "doubts": ["Some of these results are doubtful; see the notes after them."], "values": [{"quantity": "barrier, from the bound molecule to the highest saddle", "eV": {"r²SCAN+rVV10": 1.14, "HSE06-D3(BJ)": 1.22, "optB88-vdW": 1.18, "rev-vdW-DF2": 1.11, "ωB97M-V": 1.29}, "agreement": "The slab's 5 methods with dispersion span 0.18 eV, or 16% of r²SCAN+rVV10's value."}, {"quantity": "energy of the highest saddle, from the reactants apart", "eV": {"r²SCAN+rVV10": 0.76, "HSE06-D3(BJ)": 0.91, "optB88-vdW": 0.82, "rev-vdW-DF2": 0.8, "ωB97M-V": 0.92}, "agreement": "The slab's 5 methods with dispersion agree on the sign, and span 0.16 eV, or 21% of r²SCAN+rVV10's value."}, {"quantity": "reaction energy with all the products on the surface, from the reactants apart", "eV": {"r²SCAN+rVV10": -0.66, "HSE06-D3(BJ)": -0.48, "optB88-vdW": -0.63, "rev-vdW-DF2": -0.59, "ωB97M-V": -0.52}, "agreement": "The slab's 5 methods with dispersion agree on the sign, and span 0.18 eV, or 27% of r²SCAN+rVV10's value."}, {"quantity": "reaction energy with the by-product in the gas, from the reactants apart", "eV": {"r²SCAN+rVV10": 0.12, "HSE06-D3(BJ)": 0.38, "optB88-vdW": 0.39, "rev-vdW-DF2": 0.13, "ωB97M-V": 0.38}, "agreement": "The slab's 5 methods with dispersion agree on the sign, and span 0.27 eV, or 225% of r²SCAN+rVV10's value."}, {"quantity": "desorption energy of the by-product, which includes the surface's relaxation afterwards, with no barrier searched for", "eV": {"r²SCAN+rVV10": 0.78, "HSE06-D3(BJ)": 0.86, "optB88-vdW": 1.02, "rev-vdW-DF2": 0.72, "ωB97M-V": 0.89}, "agreement": "The slab's 5 methods with dispersion agree on the sign, and span 0.30 eV, or 38% of r²SCAN+rVV10's value."}], "states": [{"state": "the path's start", "is": "a minimum", "energy_eV": 0.03, "lengths_Å": {"Si116–O142": 1.97, "H143–N93": 2.93, "O142–H143": 1.0, "Si116–N93": 1.75}}, {"state": "saddle 1", "is": "a saddle", "energy_eV": 0.76, "lengths_Å": {"Si116–O142": 1.87, "H143–N93": 1.3, "O142–H143": 1.19, "Si116–N93": 1.87}, "angles_deg": {"H143–O142–Si116": 76, "N93–Si116–O142": 75, "O142–H143–N93": 133, "Si116–N93–H143": 73}, "imaginary_wavenumber_per_cm": 1139, "bonded_neighbours_Å": {"N93": "H94 1.03, H143 1.30, Si62 1.78, Si116 1.87", "Si116": "O142 1.87, N93 1.87, C119 1.88, Cl127 2.09, Cl128 2.21", "O142": "H144 0.97, H143 1.19, Si116 1.87", "H143": "O142 1.19, N93 1.30"}, "bader_charges_e": {"N93": -1.9, "Si116": 3.02, "O142": -1.36, "H143": 0.57}, "gap_eV": {"r²SCAN+rVV10": 3.97, "HSE06-D3(BJ)": 4.88}, "dipole_e_Å": -0.03}, {"state": "intermediate 1", "is": "a minimum", "energy_eV": -0.02, "lengths_Å": {"Si116–O142": 1.69, "H143–N93": 1.02, "O142–H143": 2.43, "Si116–N93": 1.91}}, {"state": "saddle 2", "is": "a saddle", "energy_eV": 0.12, "lengths_Å": {"Si116–O142": 1.66, "H143–N93": 1.01, "O142–H143": 1.92, "Si116–N93": 2.23}, "angles_deg": {"H143–O142–Si116": 86, "N93–Si116–O142": 75, "O142–H143–N93": 107, "Si116–N93–H143": 91}, "imaginary_wavenumber_per_cm": 45, "bonded_neighbours_Å": {"N93": "H143 1.01, H94 1.03, Si62 1.78, Si116 2.23", "Si116": "O142 1.66, C119 1.90, Cl127 2.10, Cl128 2.12, N93 2.23", "O142": "H144 0.96, Si116 1.66", "H143": "N93 1.01"}, "bader_charges_e": {"N93": -1.62, "Si116": 3.04, "O142": -1.41, "H143": 0.41}, "gap_eV": {"r²SCAN+rVV10": 3.87, "HSE06-D3(BJ)": 4.74}, "dipole_e_Å": 0.04}, {"state": "the path's end", "is": "a minimum", "energy_eV": -0.66, "lengths_Å": {"Si116–O142": 1.62, "H143–N93": 1.01, "O142–H143": 2.55, "Si116–N93": 3.81}, "bonded_neighbours_Å": {"N93": "H94 1.01, H143 1.01, Si62 1.70", "Si116": "O142 1.62, C119 1.85, Cl128 2.05, Cl127 2.07", "O142": "H144 0.97, Si116 1.62", "H143": "N93 1.01"}, "bader_charges_e": {"N93": -1.62, "Si116": 3.07, "O142": -1.47, "H143": 0.4}, "gap_eV": {"r²SCAN+rVV10": 3.93, "HSE06-D3(BJ)": 4.63}, "dipole_e_Å": 0.35}, {"state": "the surface after the step", "is": "a minimum", "lengths_Å": {"H143–N93": 1.01}, "bonded_neighbours_Å": {"N93": "H143 1.01, H94 1.01, Si62 1.70", "H143": "N93 1.01"}, "bader_charges_e": {"N93": -1.61, "H143": 0.4}, "gap_eV": {"r²SCAN+rVV10": 3.96, "HSE06-D3(BJ)": 4.71}, "band_edges_from_the_vacuum_eV": {"r²SCAN+rVV10": {"highest_filled": -4.98, "lowest_empty": -1.03}, "HSE06-D3(BJ)": {"highest_filled": -5.62, "lowest_empty": -0.9}}, "dipole_e_Å": 0.17}, {"state": "the leaving gas", "is": "a molecule of SiC₃H₈OCl₂", "lengths_Å": {"Si116–O142": 1.62}, "bonded_neighbours_Å": {"Si116": "O142 1.62, C119 1.84, Cl128 2.05, Cl127 2.05", "O142": "H144 0.96, Si116 1.62"}, "bader_charges_e": {"Si116": 3.07, "O142": -1.43}, "homo_lumo_gap_eV": {"r²SCAN+rVV10": 7.32, "HSE06-D3(BJ)": 7.69}}], "vibrations_at_its_top": {"method": "r²SCAN+rVV10, harmonic, with imaginary wavenumbers written as negative", "moving_atoms": "C3H10Cl2NOSi", "zero_point_energy_less_the_reactants_eV": 0.0, "wavenumbers_per_cm": [3657, 3322, 3094, 3084, 3066, 3022, 3014, 3012, 2985, 1922, 1496, 1490, 1480, 1425, 1397, 1389, 1352, 1324, 1248, 1226, 1168, 1090, 1048, 1014, 922, 902, 832, 818, 754, 716, 663, 632, 584, 543, 512, 465, 391, 342, 325, 296, 271, 257, 219, 192, 160, 148, 118, 106, 89, 79, 67, 50, 24, -1127]}, "positions_Å": {"saddle 1": "Si62 6.43 1.75 12.57; N93 6.18 2.77 14.00; H94 6.96 3.42 14.12; Si116 5.46 2.27 15.66; C117 3.22 4.06 18.85; C118 3.50 3.57 17.43; C119 4.96 3.15 17.25; H120 3.86 4.91 19.09; H121 3.43 3.28 19.58; H122 2.18 4.37 18.97; H123 2.83 2.73 17.21; H124 3.24 4.37 16.73; H125 5.24 2.44 18.03; H126 5.62 4.01 17.39; Cl127 4.79 0.30 15.61; Cl128 7.45 1.80 16.48; O142 3.99 2.90 14.68; H143 4.94 3.17 14.00; H144 3.41 3.64 14.89", "the surface after the step": "Si62 6.43 1.75 12.54; N93 6.23 2.76 13.89; H94 6.82 3.55 14.12; H143 5.36 2.77 14.40"}, "notes_on_the_results": {"doubts": ["The path's start lies 0.41 eV above the adsorbed complex. No path up to it was converged, so a higher saddle may lie there."]}}], "rates": {"about": "Rates are by transition-state theory, from each named method's energies on r²SCAN+rVV10's structures, with a value for each temperature. The spread is the range of the methods' logarithms. rev-vdW-DF2 and optB88-vdW are close kin, so their agreement shows little. Gases are ideal, with their translation, rigid rotation, symmetry number and spin. Calculated vibrations are r²SCAN+rVV10's harmonic ones, of the whole molecule and of the surface's light atoms that it engages. A small imaginary one counts as real, and any under 50 cm⁻¹ is raised to that. Every site is taken to cover 0.2 nm², to match the calculated one, to ignore its neighbours and to trap each molecule that strikes it while it's empty. Desorption follows from that by detailed balance. “At once” marks a constant over kT/h, about 10¹³ s⁻¹, where this theory fails and no spread is given. A reaction's rate is how fast an unreacted site is converted for good, if that were its only reaction. A layer's group that leaves as a molecule counts as lost only once it's in the gas. The rate includes the wait for a molecule, so it can't exceed the collisions, and methods that all reach that limit may still differ on the barrier. Tunnelling, other conformers and a weakly bound molecule's free gliding are left out, so the spread isn't the whole error. These are single steps on an ideal face, and not rates of growth.", "celsius": [150, 250, 350, 450], "gas_pressure_Pa": 10, "log10_collisions_with_a_site_per_second": [4.8, 4.7, 4.7, 4.7], "the_whole_molecule": {"vibrations": "calculated", "entropy_of_adsorption_J_per_mol_K_at_250_C_and_1_bar": -124, "desorption": {"log10_prefactor_per_second_at_250_C": 15.0, "arrhenius_activation_energy_eV_at_250_C": {"r²SCAN+rVV10": 0.27, "optB88-vdW": 0.25, "ωB97M-V": 0.25}, "log10_rate_constant_per_second": {"r²SCAN+rVV10": [11.8, 12.4, 12.8, 13.1], "rev-vdW-DF2": [12.7, "at once", "at once", "at once"], "optB88-vdW": [12.0, 12.6, 13.0, "at once"], "HSE06-D3(BJ)": [12.7, "at once", "at once", "at once"], "ωB97M-V": [12.0, 12.6, 12.9, "at once"], "spread": [0.9, null, null, null]}}, "log10_share_of_sites_taken_if_it_did_not_react": {"r²SCAN+rVV10": [-7.0, -7.7, -8.1, -8.4], "rev-vdW-DF2": [-7.9, -8.4, -8.7, -8.9], "optB88-vdW": [-7.2, -7.9, -8.3, -8.5], "HSE06-D3(BJ)": [-7.9, -8.4, -8.7, -8.9], "ωB97M-V": [-7.2, -7.8, -8.2, -8.5], "spread": [0.9, 0.7, 0.6, 0.5]}}, "reactions": [{"equation": "C₃H₇Cl₂Si* + H₂O → C₃H₈Cl₂OSi + H*", "vibrations": "calculated", "over_its_transition_state_from_the_bound_molecule": {"log10_prefactor_per_second_at_250_C": 11.2, "arrhenius_activation_energy_eV_at_250_C": {"r²SCAN+rVV10": 1.03, "rev-vdW-DF2": 1.0, "optB88-vdW": 1.07, "HSE06-D3(BJ)": 1.11, "ωB97M-V": 1.18}, "log10_rate_constant_per_second": {"r²SCAN+rVV10": [-1.1, 1.2, 2.8, 4.0], "rev-vdW-DF2": [-0.7, 1.5, 3.1, 4.2], "optB88-vdW": [-1.6, 0.8, 2.5, 3.7], "HSE06-D3(BJ)": [-2.1, 0.5, 2.2, 3.4], "ωB97M-V": [-2.9, -0.2, 1.6, 2.9], "spread": [2.2, 1.7, 1.5, 1.3]}}, "log10_reverse_rate_constant_per_second": {"r²SCAN+rVV10": [-4.3, -1.3, 0.7, 2.2], "rev-vdW-DF2": [-4.0, -1.1, 0.9, 2.3], "optB88-vdW": [-4.7, -1.6, 0.5, 2.0], "HSE06-D3(BJ)": [-3.9, -1.0, 1.0, 2.4], "ωB97M-V": [-4.5, -1.5, 0.5, 2.0], "spread": [0.8, 0.6, 0.5, 0.4]}, "desorption_of_its_by_product": {"log10_prefactor_per_second_at_250_C": 17.9, "arrhenius_activation_energy_eV_at_250_C": {"r²SCAN+rVV10": 0.68, "rev-vdW-DF2": 0.62, "optB88-vdW": 0.92, "HSE06-D3(BJ)": 0.75, "ωB97M-V": 0.79}, "log10_rate_constant_per_second": {"r²SCAN+rVV10": [9.8, 11.4, 12.4, 13.1], "rev-vdW-DF2": [10.5, 12.0, 12.9, "at once"], "optB88-vdW": [6.9, 9.1, 10.5, 11.5], "HSE06-D3(BJ)": [8.9, 10.7, 11.8, 12.6], "ωB97M-V": [8.5, 10.3, 11.5, 12.4], "spread": [3.6, 2.9, 2.4, null]}}, "log10_chance_that_a_colliding_molecule_reacts_before_it_leaves": {"r²SCAN+rVV10": [-12.9, -11.2, -10.0, -9.1], "rev-vdW-DF2": [-13.4, -11.6, -10.3, -9.4], "optB88-vdW": [-13.6, -11.8, -10.5, -9.5], "HSE06-D3(BJ)": [-14.7, -12.7, -11.2, -10.2], "ωB97M-V": [-14.9, -12.8, -11.3, -10.3], "spread": [2.0, 1.6, 1.3, 1.2]}, "log10_rate_per_site_per_second": {"r²SCAN+rVV10": [-8.1, -6.5, -5.3, -4.4], "rev-vdW-DF2": [-8.6, -6.9, -5.6, -4.7], "optB88-vdW": [-8.8, -7.0, -5.8, -4.9], "HSE06-D3(BJ)": [-9.9, -7.9, -6.5, -5.5], "ωB97M-V": [-10.1, -8.0, -6.6, -5.6], "spread": [2.0, 1.5, 1.3, 1.2]}}]}, "notes_on_the_results": {"doubts": ["The layer is crowded, in that its weakest molecule gains 0.6 eV less than a lone one in r²SCAN+rVV10. Any one molecule's loss can relieve that, so a fast loss may only thin the layer."]}, "run_times": ["r²SCAN+rVV10 relaxation, with the learned potential PET-MAD choosing the steps, 5 runs (129 to 144 atoms): 42 to 177 s each on 16 vCPUs (AMD EPYC, Intel Xeon).", "r²SCAN+rVV10 single point, with a search for lower electronic states, 10 runs (129 to 144 atoms): 46 to 153 s each on 16 vCPUs (AMD EPYC, Intel Xeon).", "r²SCAN+rVV10 relaxation of a molecule in the DFT code, with the learned potential PET-MAD choosing the steps, 2 runs (3 to 15 atoms): 14 to 36 s each on 8 vCPUs (AMD EPYC).", "r²SCAN+rVV10 single point of a molecule in the DFT code, with a search for lower electronic states, 2 runs (3 to 15 atoms): 15 to 44 s each on 8 vCPUs (AMD EPYC).", "search for the step's paths with the learned potential PET-MAD and D3(BJ) (144 atoms): 6,617 s on 32 vCPUs (AMD EPYC).", "r²SCAN+rVV10 search for saddles and their ends in the DFT code, with the learned potential PET-MAD choosing the steps (144 atoms): 2,274 s on 16 vCPUs (Intel Xeon).", "anneals by molecular dynamics, and relaxations with a learned potential, and not DFT (129 atoms): 35 s on one shared H100.", "rev-vdW-DF2 single point of a molecule in the DFT code, with a search for lower electronic states, 2 runs (3 to 15 atoms): 9 to 32 s each on 8 vCPUs (AMD EPYC).", "optB88-vdW single point of a molecule in the DFT code, with a search for lower electronic states, 2 runs (3 to 15 atoms): 16 to 32 s each on 8 vCPUs (AMD EPYC).", "HSE06-D3(BJ) single point of a molecule in the DFT code, with a search for lower electronic states, 2 runs (3 to 15 atoms): 10 to 43 s each on 8 vCPUs (AMD EPYC).", "ωB97M-V single point of a molecule in the DFT code, with a search for lower electronic states, 2 runs (3 to 15 atoms): 44 to 113 s each on 8 vCPUs (AMD EPYC).", "rev-vdW-DF2 single point, with a search for lower electronic states (141 atoms): 63 s on 16 vCPUs (Intel Xeon).", "optB88-vdW single point, with a search for lower electronic states (141 atoms): 46 s on 16 vCPUs (AMD EPYC).", "HSE06-D3(BJ) single point, with a search for lower electronic states (141 atoms): 644 s on 16 vCPUs (Intel Xeon).", "ωB97M-V single point, with a search for lower electronic states (141 atoms): 569 s on 16 vCPUs (AMD EPYC).", "rev-vdW-DF2 single points on 5 structures in the DFT code, with a search for lower electronic states (144 atoms): 208 s on 16 vCPUs (AMD EPYC).", "optB88-vdW single points on 5 structures in the DFT code, with a search for lower electronic states (144 atoms): 173 s on 16 vCPUs (AMD EPYC).", "HSE06-D3(BJ) single points on 5 structures in the DFT code, with a search for lower electronic states (144 atoms): 679 s on 16 vCPUs (AMD EPYC).", "ωB97M-V single points on 5 structures in the DFT code, with a search for lower electronic states (144 atoms): 11,983 s on 16 vCPUs (Intel Xeon).", "r²SCAN+rVV10 force constants by finite differences in the DFT code, 8 runs (129 to 144 atoms): 595 to 2,079 s each on 16 vCPUs (Intel Xeon).", "r²SCAN+rVV10 force constants by finite differences in the DFT code, 2 runs (3 to 15 atoms): 57 to 1,249 s each on 8 vCPUs (AMD EPYC, Intel Xeon)."]}